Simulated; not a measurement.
{"formula": "Ag2BiAlS4", "space_group": "Pmn2_1", "property": "spin–orbit splittings at the band edges", "method": {"name": "r²SCAN with spin–orbit coupling", "program": "dft", "known_error": "In our tests on 11 semiconductors with no atom heavier than tellurium, r²SCAN's split-off energies were typically 5% under the measured ones (in Carrier and Wei, arXiv:cond-mat/0403409), while its gaps are usually too narrow, and its spin splittings have had only one test against measurement (Sakano et al., arXiv:1205.3005)."}, "notes": ["The bands, and so the gap, were made self-consistent with spin–orbit coupling, with no atom moved.", "Coordinates of k are in the reciprocal axes of the conventional cell.", "The remaining notes are on the crystal's structure and ground state.", "r²SCAN puts Cu's and Ag's filled d levels too high, so such a compound's gap is typically 0.6 to 1.1 eV too narrow, and can close.", "With spin–orbit coupling a gap in r²SCAN is usually too narrow, so it needn't be nearer the real one than the gap without."], "structure": {"cell": {"a": 8.925, "b": 6.715, "c": 6.375}, "sites": [["Ag", "4b", 0.2522, 0.1902, 0], ["Bi", "2a", 0, 0.2893, 0.4774], ["Al", "2a", 0, 0.6643, 0.9981], ["S", "2a", 0, 0.3439, 0.8862], ["S", "2a", 0, 0.6601, 0.3584], ["S", "4b", 0.2065, 0.8218, 0.8936]], "relaxed_in": "r²SCAN", "starting_structure": "a calculated one from the Alexandria database"}, "values": {"r²SCAN_gap_without_the_coupling_eV": 1.45, "r²SCAN_gap_with_the_coupling_eV": 1.2, "valence_top_at": "zone-boundary point k = (0, 0.5, 0)", "conduction_bottom_at": "near k = (0, 0.42, 0.42)", "valence_spin_splitting_meV": 0, "valence_spin_splitting_coefficient_α_eV_Å": "under 0.05", "conduction_spin_splitting_meV": 91}, "ground_state": {"method": "r²SCAN", "program": "dft", "energy_above_hull_meV_per_atom": 56, "magnetic_order": "none"}, "notes_on_the_results": {"notes": ["Without the coupling, neither edge is a threefold level that lies clear of the other bands, so no split-off energy is given.", "Spins at the valence edge: the band's two branches lie within 1 meV of each other. Near the zone-boundary point k = (0, 0.5, 0) they have no splitting that is linear in k, or one with a coefficient under 0.05 eV Å. The fit gives about 0.048, which is too small to be resolved here.", "Spins at the conduction edge: the band's two branches lie 91 meV apart. The edge lies 0.113 Å⁻¹ from the zone-boundary point k = (0, 0.5, 0.5), where time reversal makes them meet, and 94 meV lower than the band there. That is more than the splitting, so the edge has been moved by something else, and no linear coefficient describes it."]}, "run_times": {"this_property": ["r²SCAN+SOC single point with band energies (16 atoms, 24 k-points, with a search for the band edges over many further k-points): 92 s on 16 vCPUs (AMD EPYC)."]}}